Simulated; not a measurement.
{"formula": "ZnS", "space_group": "F-43m", "property": "a dopant's or impurity's charge states, levels and formation energy", "of": {"defect": "interstitial Co"}, "series": ["Guests between the atoms in ZnS (F-43m)", "Co between the atoms in different crystals"], "results": {"r²SCAN": {"method": {"name": "r²SCAN supercell at one k-point, searched from several starting structures in PBEsol, corrected for its size, and set against HSE06's band edges, with the energies of the states that are stable or nearly so from a larger supercell of 128 atoms", "program": "VASP 6.6.1 for the supercells and the alignment of the band edges, and our DFT code for the host's permittivities, gap in HSE06 and competing phases, with our own scripts for the search, the relaxations and the size correction", "known_error": "As it's run here, against 10 measured levels of interstitials (all in Si or Ge), this method was 0.08 eV off on average, or 7% of the gap (18% at worst), where guessing mid-gap is 27% off. Any that it didn't find in the gap (2) count as at its edge. That passed our mark. The tests of the method as it's run here weren't blind: the calculation, and our rules for which values count, were refined after results on those cases had been seen, though nothing was fitted to them. Formation energies were checked only for 8 interstitial 3d metals in Si, and were 0.43 eV (16%) from measured ones on average, and mostly too low.", "formation_energies": "They are VASP's, all lowered by 0.06 eV, which is our DFT code's difference from it on single points at a charge of +1, each with its own elements. That is because VASP's PAW files here are lighter."}, "values": {"host_band_gap_in_HSE06_eV": 3.38, "stable_charges": [2, 1, 0, -1], "transition_levels": [{"charges": "+2/+1", "above_valence_band_eV": 0.82, "below_conduction_band_eV": 2.55}, {"charges": "+1/0", "above_valence_band_eV": 2.82, "below_conduction_band_eV": 0.55}, {"charges": "0/-1", "above_valence_band_eV": 3.36, "below_conduction_band_eV": 0.02}], "formation_energy_with_fermi_level_at_valence_band_top_eV": {"+2": -0.5, "+1": 0.33, "0": 3.15, "-1": 6.51, "-2": 10.61}, "formation_energy_with_fermi_level_in_mid_gap_eV": 2.02, "growth_for_these_energies": {"favours_the_defect": "most", "chemical_potentials_from_elements_at_0_K_eV": {"Co": 0.0}, "in_equilibrium_with": ["elemental Co"]}, "unpaired_electrons": {"+2": 3, "+1": 2, "0": 1, "-1": 0}, "capture_of_a_carrier": {"charge_before": 2, "captures": "electron", "zero_phonon_line_eV": 2.55, "relaxation_energy_eV": 0.49, "mean_phonon_energy_meV": null, "huang_rhys_factor": null, "classical_barrier_to_nonradiative_capture_eV": null, "emission_peak_if_radiative_eV": 2.06, "emission_width_at_300_K_eV": 0.39}}, "bader_charges": {"method": "Bader's partition of r²SCAN's density in our DFT code, on VASP's structures and spins, in units of e. They are usually much smaller than formal charges.", "by_the_cell's_charge": {"+2": {"guest": 0.88, "nearest_neighbours": [{"element": "S", "count": 4, "mean_charge": -0.97, "in_the_perfect_crystal": -0.97}]}, "+1": {"guest": 0.61, "nearest_neighbours": [{"element": "Zn", "count": 4, "mean_charge": 0.94, "in_the_perfect_crystal": 0.97}, {"element": "S", "count": 6, "mean_charge": -0.97, "in_the_perfect_crystal": -0.97}]}, "0": {"guest": 0.26, "nearest_neighbours": [{"element": "Zn", "count": 3, "mean_charge": 0.91, "in_the_perfect_crystal": 0.97}, {"element": "S", "count": 3, "mean_charge": -1.0, "in_the_perfect_crystal": -0.97}]}, "−1": {"guest": 0.02, "nearest_neighbours": [{"element": "Zn", "count": 4, "mean_charge": 0.86, "in_the_perfect_crystal": 0.97}, {"element": "S", "count": 3, "mean_charge": -1.0, "in_the_perfect_crystal": -0.97}]}}}, "second_code": {"method": "Our DFT code repeated the stable states in r²SCAN as single points on VASP's structures and spins, with its own PAW files and its own energies of the elements. It then searched each for a lower electronic state, with the spin free and the atoms held. The structures, the band edges, any change in a larger supercell and any hydrogen-like estimate are taken from the first calculation, so those aren't checked.", "levels_above_valence_band": {"(+2/+1)": {"VASP_eV": 0.82, "dft_eV": 0.81, "difference_as_percent_of_the_gap": -0.6}, "(+1/0)": {"VASP_eV": 2.82, "dft_eV": 2.87, "difference_as_percent_of_the_gap": 1.3}, "(0/−1)": {"VASP_eV": 3.36, "dft_eV": 3.4, "difference_as_percent_of_the_gap": 1.2}}, "formation_energy_from_the_elements_in_mid_gap": {"VASP_eV": 2.08, "dft_eV": 2.02, "difference_as_percent": -2.8}, "search_by_charge": {"+2": "It found no state more than 0.05 eV lower.", "+1": "It found no state more than 0.05 eV lower.", "0": "It found no state more than 0.05 eV lower.", "−1": "It found no state more than 0.05 eV lower."}}, "g0w0": {"method": "Our DFT code ran G₀W₀ from r²SCAN, without spin–orbit coupling, on the host's own cell, with a k-mesh of 4×4×4, and on the defect's closed shells, with the supercell's 54 sites and one k-point. A closed shell's quasiparticle gives the level with the atoms held, and our own code corrects that for the cell's size, taking its charge as a point. VASP's energy of the relaxation that follows is added where an electron leaves, and subtracted where one arrives. A level that takes several electrons at once is the mean of its steps. These levels weren't converged in the cell's size or checked against measurements, and a d or f level can depend strongly on the functional from which G₀W₀ starts.", "host's_gap_eV": 3.77, "levels": {"(0/−1)": {"r²SCAN's_level_as_percent_of_HSE06's_gap": 100, "G₀W₀'s_level_above_its_valence_band_eV": 3.74, "as_percent_of_its_gap": 99, "steps": [{"from_charge": -1, "to_charge": 0, "G₀W₀'s_level_with_the_atoms_held_eV": 2.99, "r²SCAN's_relaxation_energy_eV": 0.68, "change_in_a_larger_supercell_eV": 0.07}]}}}}, "HSE06": {"method": {"name": "HSE06 supercell at one k-point, with the atoms relaxed from where r²SCAN left them after a search in PBEsol, and also from where the other hybrid did, and corrected for its size, with r²SCAN's changes of energy in a larger supercell of 128 atoms", "program": "Our DFT code, after the semilocal runs in VASP 6.6.1, with our own scripts for the search, the relaxations and the size correction", "known_error": "As it's run here, against 9 measured levels of interstitials (all in Si or Ge), this method was 0.13 eV off on average, or 12% of the gap (28% at worst), where guessing mid-gap is 26% off. Any that it didn't find in the gap (2) count as at its edge. That missed our pass mark, since it lacked over a fifth of the levels. It gave no value for 1 more. The tests of the method as it's run here weren't blind: the calculation, and our rules for which values count, were refined after results on those cases had been seen, though nothing was fitted to them."}, "values": {"host_band_gap_eV": 3.38, "stable_charges": [2, 1, 0], "transition_levels": [{"charges": "+2/+1", "above_valence_band_eV": 0.87, "below_conduction_band_eV": 2.5}, {"charges": "+1/0", "above_valence_band_eV": 3.27, "below_conduction_band_eV": 0.11}], "capture_of_a_carrier": {"charge_before": 2, "captures": "electron", "zero_phonon_line_eV": 2.5, "relaxation_energy_eV": 0.57, "mean_phonon_energy_meV": null, "huang_rhys_factor": null, "classical_barrier_to_nonradiative_capture_eV": null, "emission_peak_if_radiative_eV": 1.93, "emission_width_at_300_K_eV": 0.42}}}, "DD-RSH-CAM": {"method": {"name": "DD-RSH-CAM supercell at one k-point, with the atoms relaxed from where r²SCAN left them after a search in PBEsol, and also from where the other hybrid did, and corrected for its size, with r²SCAN's changes of energy in a larger supercell of 128 atoms", "program": "Our DFT code, after the semilocal runs in VASP 6.6.1, with our own scripts for the search, the relaxations and the size correction", "known_error": "As it's run here, against 9 measured levels of interstitials (all in Si or Ge), this method was 0.23 eV off on average, or 20% of the gap (54% at worst), and mostly too high, where guessing mid-gap is 26% off. Any that it didn't find in the gap (2) count as at its edge. That missed our pass mark, since it lacked over a fifth of the levels. It gave no value for 1 more. The tests of the method as it's run here weren't blind: the calculation, and our rules for which values count, were refined after results on those cases had been seen, though nothing was fitted to them."}, "values": {"host_band_gap_eV": 4.09, "stable_charges": [2, 1, 0], "further_charges_may_be_stable": true, "transition_levels": [{"charges": "+2/+1", "above_valence_band_eV": 2.11, "below_conduction_band_eV": 1.99}, {"charges": "+1/0", "above_valence_band_eV": null, "below_conduction_band_eV": null}], "capture_of_a_carrier": {"charge_before": 1, "captures": "hole", "zero_phonon_line_eV": 2.11, "relaxation_energy_eV": 0.71, "mean_phonon_energy_meV": null, "huang_rhys_factor": null, "classical_barrier_to_nonradiative_capture_eV": null, "emission_peak_if_radiative_eV": 1.39, "emission_width_at_300_K_eV": null}}}}, "agreement": "The functionals r²SCAN, HSE06 and DD-RSH-CAM agree that this defect can turn positive (a donor level), but not on whether it can also turn negative (an acceptor level): in r²SCAN it is stable at a charge of +2, +1, 0 and −1; in HSE06 and DD-RSH-CAM at +2, +1 and 0. A level counts here however deep it is, and needn't dope the crystal. Further charges may be stable in DD-RSH-CAM. Of the levels that can be compared, (+2/+1) differs most: r²SCAN, HSE06 and DD-RSH-CAM put it 24%, 26% and 52% of the way up their gaps, and differ by 28% of the gap. Levels that aren't settled in DD-RSH-CAM are left out of this comparison, and may differ more. These results aren't independent: the hybrids start from r²SCAN's structures and spins, or from each other's, and try no other charge, and r²SCAN takes HSE06's band edges. At a charge of −1 their spins differ, with a net moment of 0 μB in r²SCAN, 0 μB in HSE06 and 2 μB in DD-RSH-CAM.", "formation_energy_from_the_elements_in_mid_gap": {"about": "The guest comes from its element at 0 K, and any atom that it replaces returns to its own, so no compound limits their chemical potentials. The Fermi level is in the middle of HSE06's gap, and each method has its own lowest charge there. The elements have r²SCAN's structures and magnetic orders in each method, but for weak moments and moves worth under 0.05 eV, and any change that r²SCAN found in a larger supercell is added in each. Unless it's noted otherwise, the r²SCAN and rev-vdW-DF2 values are VASP's, shifted by our DFT code's difference from it on single points in r²SCAN. The HSE06 value comes from the same code and supercells as its levels, with no dispersion forces. The rev-vdW-DF2 value comes from single points in VASP on r²SCAN's structures and spins, at each charge within 0.5 eV of the lowest in r²SCAN. HSE06's and rev-vdW-DF2's formation energies haven't been checked against measurements. HSE06's value rests on elemental Co, and a hybrid is poorly suited to a magnetic metal.", "r²SCAN": {"program": "VASP, shifted towards our DFT code", "charge": 1, "energy_eV": 2.02}, "HSE06": {"program": "our DFT code", "charge": 1, "energy_eV": 1.26, "by_charge_with_fermi_level_at_valence_band_top_eV": {"+2": -1.31, "+1": -0.43, "0": 2.84}}, "rev-vdW-DF2": {"program": "VASP, shifted towards our DFT code", "charge": 1, "energy_eV": 2.58}, "agreement": {"on_the_sign": "they agree", "spread_eV": 1.32, "spread_as_percent_of_the_mean_size": 68}}, "explaining_quantities": {"about": "These are for the first supercell, and the charges that came out stable, except those whose energy is only an estimate. Each functional relaxes from the last one's structure, and stops once it's predicted to gain under 8 meV more (16 in r²SCAN, after its first step), so distances may be a few hundredths of an Å off its own minimum, or still the last one's. One k-point can split bonds that should be equal, by as much as 6% for a soft centre in a narrow gap, and so a splitting of that size doesn't show a real distortion. A guest's move off its site may be false too. Orbitals are Kohn–Sham ones at the supercell's one k-point, which misses the band edges, and count from that functional's own valence-band top with no correction for the cell's charge, so they aren't transition levels. The nearest atoms needn't all be bonded.", "host_band_edges_on_r²SCAN's_structure_with_the_mean_potentials_aligned": {"r²SCAN": {"valence_band_top_eV": 0.0, "conduction_band_bottom_eV": 2.7}, "HSE06": {"valence_band_top_eV": -0.45, "conduction_band_bottom_eV": 2.92}}, "host_static_permittivity_in_r²SCAN_principal_values": [8.5, 8.5, 8.5], "r²SCAN": {"moments_and_shares": "within VASP's atomic spheres", "by_charge": {"+2": {"nearest_atoms_Å": {"S": [2.3, 2.3, 2.32, 2.32], "Zn": [2.85, 2.86, 2.86, 2.86, 2.86]}, "largest_move_of_a_host_atom_Å": 0.17, "the_cell's_moment_μB": 3, "moment_on_the_guest_μB": 2.33, "highest_filled_orbital": {"eV": -0.13, "percent_on_the_guest": 2}, "lowest_empty_orbital": {"eV": 1.25, "percent_on_the_guest": 83}}, "+1": {"no_atom_moved_in_this_functional": true, "nearest_atoms_Å": {"Zn": [2.49, 2.5, 2.5, 2.51], "S": [2.63, 2.63, 2.65, 2.65, 2.67, 2.68]}, "largest_move_of_a_host_atom_Å": 0.17, "the_cell's_moment_μB": 2, "moment_on_the_guest_μB": 1.86, "highest_filled_orbital": {"eV": 0.53, "percent_on_the_guest": 86}, "lowest_empty_orbital": {"eV": 3.29, "percent_on_the_guest": 80}}, "0": {"nearest_atoms_Å": {"S": [2.19, 2.22, 2.39], "Zn": [2.39, 2.48, 2.53]}, "largest_move_of_a_host_atom_Å": 0.16, "the_cell's_moment_μB": 1, "moment_on_the_guest_μB": 1.09, "highest_filled_orbital": {"eV": 2.15, "percent_on_the_guest": 91}, "lowest_empty_orbital": {"eV": 3.11, "percent_on_the_guest": 85}}, "-1": {"no_atom_moved_in_this_functional": true, "nearest_atoms_Å": {"S": [2.18, 2.19, 2.4], "Zn": [2.31, 2.45, 2.46, 2.48]}, "largest_move_of_a_host_atom_Å": 1.28, "the_cell's_moment_μB": 0, "highest_filled_orbital": {"eV": 1.99, "percent_on_the_guest": 80}, "lowest_empty_orbital": {"eV": 3.39, "percent_on_the_guest": 43}}}}, "HSE06": {"moments_and_shares": "Hirshfeld's and Voronoi's, in our DFT code", "by_charge": {"+2": {"nearest_atoms_Å": {"S": [2.3, 2.3, 2.32, 2.32], "Zn": [2.86, 2.87, 2.87, 2.87, 2.87]}, "largest_move_of_a_host_atom_Å": 0.18, "the_cell's_moment_μB": 3, "moment_on_the_guest_μB": 2.49, "highest_filled_orbital": {"eV": -0.18, "percent_on_the_guest": 1}, "lowest_empty_orbital": {"eV": 2.57, "percent_on_the_guest": 69}}, "+1": {"nearest_atoms_Å": {"Zn": [2.51, 2.52, 2.52, 2.53], "S": [2.64, 2.64, 2.66, 2.66, 2.67, 2.68]}, "largest_move_of_a_host_atom_Å": 0.19, "the_cell's_moment_μB": 2, "moment_on_the_guest_μB": 1.87, "highest_filled_orbital": {"eV": 0.12, "percent_on_the_guest": 71}, "lowest_empty_orbital": {"eV": 4.15, "percent_on_the_guest": 7}}, "0": {"nearest_atoms_Å": {"S": [2.19, 2.2, 2.48], "Zn": [2.34, 2.54, 2.57]}, "largest_move_of_a_host_atom_Å": 0.16, "the_cell's_moment_μB": 1, "moment_on_the_guest_μB": 1.12, "highest_filled_orbital": {"eV": 2.08, "percent_on_the_guest": 59}, "lowest_empty_orbital": {"eV": 4.32, "percent_on_the_guest": 6}}}}, "DD-RSH-CAM": {"moments_and_shares": "Hirshfeld's and Voronoi's, in our DFT code", "by_charge": {"+2": {"nearest_atoms_Å": {"S": [2.33, 2.33, 2.34, 2.34], "Zn": [2.88, 2.88, 2.88, 2.88, 2.88, 2.88]}, "largest_move_of_a_host_atom_Å": 0.19, "the_cell's_moment_μB": 3, "moment_on_the_guest_μB": 2.72, "highest_filled_orbital": {"eV": -0.22, "percent_on_the_guest": 0}, "lowest_empty_orbital": {"eV": 4.45, "percent_on_the_guest": 46}}, "+1": {"nearest_atoms_Å": {"Zn": [2.53, 2.53, 2.53, 2.54], "S": [2.64, 2.64, 2.65, 2.65, 2.66, 2.67]}, "largest_move_of_a_host_atom_Å": 0.21, "the_cell's_moment_μB": 2, "moment_on_the_guest_μB": 1.94, "highest_filled_orbital": {"eV": -0.15, "percent_on_the_guest": 35}, "lowest_empty_orbital": {"eV": 4.92, "percent_on_the_guest": 6}}}}}, "structure": {"host": {"relaxed_in": "r²SCAN", "relaxed_by": "our DFT code", "cell": {"a": 5.39}, "sites": [["Zn", "4a", 0, 0, 0], ["S", "4c", 0.25, 0.25, 0.25]], "starting_structure": "a measured one from the Crystallography Open Database"}, "defect_in_r²SCAN": {"supercell_vectors_Å": [[-8.085, 0.0, 8.085], [0.0, 8.085, 8.085], [-8.085, 8.085, 0.0]], "the_16_nearest_atoms_from_the_guest_by_charge_Å": {"+2": [["S", 1.34, 1.31, -1.33], ["S", -1.33, 1.31, 1.34], ["S", -1.32, -1.36, -1.33], ["S", 1.33, -1.36, 1.33], ["Zn", 0.0, 2.85, 0.0], ["Zn", -2.86, -0.02, 0.0], ["Zn", 0.0, -0.02, 2.86], ["Zn", 0.01, -0.02, -2.86], ["Zn", 2.86, -0.02, -0.01], ["Zn", 0.01, -2.88, 0.0], ["S", -1.37, 4.03, -1.37], ["S", 1.38, 4.03, 1.37], ["S", -4.05, 1.34, -1.37], ["S", -1.36, 1.33, -4.07], ["S", 1.38, 1.34, 4.06], ["S", 4.07, 1.33, 1.36]], "+1": [["Zn", -1.43, 1.43, -1.45], ["Zn", 1.46, 1.43, 1.44], ["Zn", -1.43, -1.47, 1.44], ["Zn", 1.46, -1.46, -1.44], ["S", 0.01, 2.63, 0.0], ["S", -2.63, -0.02, 0.0], ["S", 0.01, -0.02, 2.65], ["S", 0.02, -0.02, -2.65], ["S", 2.67, -0.02, 0.0], ["S", 0.01, -2.68, 0.0], ["Zn", -4.02, 1.34, 1.36], ["Zn", -1.34, 4.02, 1.36], ["Zn", -4.02, -1.37, -1.36], ["Zn", -1.34, 1.34, 4.04], ["Zn", 1.37, 4.02, -1.36], ["Zn", 1.37, 1.34, -4.04]], "0": [["S", -1.04, -0.88, -1.72], ["S", 1.74, -0.85, 1.08], ["Zn", 0.27, -2.36, -0.23], ["S", -1.01, 1.88, 1.08], ["Zn", -2.42, 0.46, -0.24], ["Zn", 0.3, 0.46, 2.47], ["S", 1.69, 1.87, -1.64], ["Zn", 0.33, 0.5, -2.98], ["Zn", 3.04, 0.51, -0.29], ["Zn", 0.34, 3.22, -0.28], ["S", -1.07, -3.64, 1.12], ["S", -3.74, -0.89, 1.1], ["S", -1.05, -0.88, 3.79], ["Zn", -2.38, -2.22, 2.44], ["S", 1.66, -3.6, -1.6], ["S", -3.72, 1.8, -1.6]], "-1": [["S", 0.91, -0.61, 1.89], ["S", -1.89, -0.6, -0.92], ["Zn", -0.56, -2.17, 0.55], ["S", 0.84, 2.07, -0.86], ["Zn", 1.45, -1.33, -1.46], ["Zn", 2.31, 0.73, 0.47], ["Zn", -0.49, 0.72, -2.32], ["Zn", -0.48, 0.7, 3.17], ["S", -1.84, 2.04, 1.83], ["Zn", -3.19, 0.7, 0.46], ["Zn", -0.49, 3.41, 0.47], ["S", 0.81, -3.47, -0.82], ["S", 3.62, -0.65, -0.87], ["S", 0.86, -0.65, -3.63], ["S", -1.89, -3.41, 1.88], ["Zn", 2.22, -2.02, 3.15]]}}}, "notes": {"on all the methods": ["Charges from +3 to −3 were calculated, in a supercell of 54 atoms whose images lie 11.4 Å apart. There, at one mean-value k-point, away from Γ, VASP relaxed 154 defect structures with PBEsol, and then, with r²SCAN, the best at each charge that the defect held. A relaxation stops, often at its first step in the second functional, once it is predicted to gain under 4 meV more in the first or 8 meV in the second (16 after its first step), and that gain is counted. One that runs out of steps may have up to 50 meV left. The size correction (after Kumagai and Oba) uses a static permittivity of 8.5. Of the structures in PBEsol, 96 began from random places, at charges of +2, +1, 0 and −1. An earlier best structure at each such charge was also relaxed further in PBEsol, towards a tolerance of 0.2 meV. Where PBEsol left other forms near the best there, the lowest few were relaxed in r²SCAN too. Last, ten in PBEsol began from the best structure of a nearby charge. That stage, with its finds carried to nearby charges, lowered the first supercell's own state by 0.29 eV at 0.", "Only its likeliest places and some random ones were calculated, so a lower one may have been missed.", "A guest that takes a host atom's site, and leaves that atom between the others, can count as this defect too, but the search often misses such forms. The values aren't compared with those of the two as separate defects, which may cost less.", "Only the nearest neighbours are listed, so longer bonds may be left out.", "Every value leaves out spin–orbit coupling, which in r²SCAN narrows the host's gap by 0.02 eV (1%).", "The host was relaxed with its symmetry kept. On a coarser k-mesh that both codes took, VASP's gap with the supercell's PAW files differs from our DFT code's in HSE06 by −0.023 eV (−0.7%), and in DD-RSH-CAM by −0.018 eV (−0.4%).", "DD-RSH-CAM's share of exact exchange comes from the electronic permittivity in r²SCAN, and wasn't made self-consistent. Fitted to the screening in the random-phase approximation on r²SCAN's bands, its inverse range is 1.30 Å⁻¹.", "The search can still miss a lower structure. In 91 settled defects of a random sample, twelve further random starting structures at each charge that they held lowered the least energy at some Fermi level by over 0.1 eV in 11, in r²SCAN's first supercell. The median of those falls was 0.4 eV (17% of the gap), and the largest 1.9 eV. Counting unstable charges too, 27 of 424 states fell by over 0.1 eV. This record's search had one more round than was tested there, and how often that still misses a structure wasn't measured.", "At a charge of 0, the search's last stage replaced its earlier state, for a gain of under 0.5 eV. That earlier state could still be the lower in a larger supercell or a hybrid.", "To scale any error here, 0.1 eV is 3% of this crystal's gap in HSE06. The tests and other runs of ours that the methods' notes cite mostly used earlier builds of the programs."], "on r²SCAN": ["Aligned by the mean electrostatic potential, HSE06's valence-band top lies 0.45 eV below r²SCAN's, and its conduction-band bottom 0.22 eV above r²SCAN's, whose gap is 2.70 eV with the supercell's settings. Unless it is said below, a deep level stays put while those edges move, so its depth changes by that edge's shift.", "With r²SCAN, VASP also relaxed the states that are stable or nearly so in a larger supercell, of 128 atoms whose images lie 15.2 Å apart, and corrected them likewise. That changed their energies by −0.03 eV at +2, −0.02 eV at +1, +0.02 eV at 0 and +0.09 eV at −1. The results include those changes, while the structures and the relaxation that follows a capture are the first cell's. Any other charge takes the change of the nearest one that was repeated. Counting from the valence-band top, the first cell alone gave (+2/+1) at 0.81 eV; (+1/0) at 2.78 eV; (0/−1) at 3.29 eV.", "At a charge of +2, with three unpaired electrons and 85% of the atoms' spin on one Co, it has 4 S at 2.30 to 2.32 Å. At a charge of +1, with two unpaired electrons and 94% of the atoms' spin on one Co, it has 4 Zn at 2.50 Å and 6 S at 2.63 to 2.68 Å. At a charge of 0, with one unpaired electron and 94% of the atoms' spin on one Co, it has 3 S at 2.19 to 2.39 Å and 3 Zn at 2.39 to 2.53 Å. At a charge of −1, it has 3 S at 2.18 to 2.40 Å and 4 Zn at 2.31 to 2.48 Å, and one Zn atom has moved 1.3 Å towards it.", "At a charge of +2 the defect can capture an electron from the conduction-band bottom, which frees 2.55 eV. The atoms then rearrange, by 18.0 amu^½ Å in mass-weighted distance, and give 0.49 eV to phonons, so the emission peaks at 2.06 eV. Of that relaxation, 0.09 eV is the correction for the cell's size, mostly for the ions' polarisation beyond it. The motion and its forces are only those within the cell. An atom moves by 1.5 Å or more, even to the nearest copy of the final structure. Any error in HSE06's gap passes into these energies. One pair of parabolas doesn't describe so long a move, so the phonons' energy, the Huang–Rhys factor and the barrier can't be trusted. This isn't the light of a transition within Co's own d or f shells, which wasn't calculated. In our tests of an earlier version of this method in GaN, emission peaks were 0.15 to 0.9 eV too low, or 4 to 26% of its gap.", "Where Co has a partly filled d or f shell, its levels are less sure, since r²SCAN misplaces such a shell.", "With the Fermi level at the valence-band top, the formation energy is 15.66 eV at a charge of −3. By these runs that charge is never stable, and in a larger cell the defect may not keep it.", "With the Fermi level less than 0.25 eV above the valence-band top its energy is below zero, so it would form until it had pushed the Fermi level back.", "At a charge of −2, where it isn't stable, the last carriers may be the band's own, which only so small a cell holds near the defect. The level (0/−1) lies inside r²SCAN's own conduction band, and would leave the gap if it moved with that edge to HSE06's. The level (0/−1) lies so near the conduction-band bottom that the charge −1 may not be stable. HSE06 often makes so wide a gap too narrow, by a few tenths of an eV or, in the widest, by over 2 eV, so levels may lie further from one edge or both than is given, and one just inside the true gap may be missed. The edges' error also passes into the formation energies of charged states, and of those with a shallow or localised carrier.", "The chemical potentials rest on energies at 0 K in r²SCAN, by our DFT code, of the elements, the host and any competing phases, each relaxed within its symmetry and searched for lower magnetic states in small cells. Those phases were picked from lists of known and predicted crystals by earlier calculations and learned potentials' estimates, so one may have been missed. Unmeasured cells that seem to be only the host with a little of the guest weren't counted."], "on HSE06": ["Our DFT code then relaxed the perfect cell and nine of the defect's structures in HSE06, on the same lattice. The perfect cell's atoms hardly moved. The valence-band top is the perfect cell's highest level, moved by HSE06's step from its k-point to the true top, and the gap of 3.4 eV is HSE06's by our DFT code.", "At each structure's end our DFT code searched for a lower electronic state, with the net spin free. The atoms were held in that search, so it can miss a state that is lower only once they have moved. At a charge of −1 the state that counts is that search's, with opposed moments and no net spin, and lies 0.09 eV below the state with no net spin from which the search began, which is part of its gain on relaxing.", "At a charge of 0 the defect was also relaxed from the structure and spin that it has in DD-RSH-CAM, which gave no clearly lower state that it holds tightly.", "With r²SCAN, VASP also relaxed the states that are stable or nearly so in a larger supercell, of 128 atoms whose images lie 15.2 Å apart, and corrected them likewise. That changed their energies by −0.03 eV at +2, −0.02 eV at +1, +0.02 eV at 0 and +0.09 eV at −1. HSE06 wasn't run in that cell, and its energies at those charges are given the same changes. Any other charge takes the change of the nearest one that was repeated.", "As the Fermi level rises through the gap, the defect's charge goes from +2 to +1, then 0. (+2/+1) lies 0.87 eV above the valence-band top and 2.50 eV below the conduction-band bottom. (+1/0) lies 3.27 eV above the valence-band top and 0.11 eV below the conduction-band bottom. No negative state was found to be stable in the gap (though the crossing (0/−1) lies only 0.49 eV inside the conduction band).", "Counting from the valence-band top, the study from r²SCAN's energies, in the same gap, has (+2/+1) at 0.82 eV; (+1/0) at 2.82 eV; (0/−1) at 3.36 eV.", "At a charge of +2, with three unpaired electrons and 83% of the atoms' spin on one Co, it has 4 S at 2.31 Å. At a charge of +1, with two unpaired electrons and 93% of the atoms' spin on one Co, it has 4 Zn at 2.52 Å and 6 S at 2.64 to 2.68 Å. At a charge of 0, with one unpaired electron and 89% of the atoms' spin on one Co, it has 3 S at 2.19 to 2.48 Å and 3 Zn at 2.34 to 2.57 Å.", "At a charge of −1 it can rearrange, but the best such structure that was found misses being stable by 0.49 eV where it comes nearest: it has 3 S at 2.20 to 2.42 Å and 4 Zn at 2.31 to 2.48 Å, and one Zn atom has moved 1.3 Å towards it.", "The defect's own relaxation in HSE06 gained 0.01 eV at +2, 0.01 eV at +1, 0.04 eV at 0, 0.11 eV at −1, 0.03 eV at −2 and 0.03 eV at −3.", "At a charge of +2 the defect can capture an electron from the conduction-band bottom, which frees 2.50 eV. The atoms then rearrange, by 18.1 amu^½ Å in mass-weighted distance, and give 0.57 eV to phonons, so the emission peaks at 1.93 eV. Of that relaxation, 0.11 eV is the correction for the cell's size, mostly for the ions' polarisation beyond it. The motion and its forces are only those within the cell. An atom moves by 1.5 Å or more, even to the nearest copy of the final structure. Any error in HSE06's gap passes into these energies. One pair of parabolas doesn't describe so long a move, so the phonons' energy, the Huang–Rhys factor and the barrier can't be trusted. This isn't the light of a transition within Co's own d or f shells, which wasn't calculated. This hybrid's light, as it's calculated here, wasn't checked against measurement.", "Where Co has a partly filled d or f shell, its levels are less sure, since its starting structures and spins come from semilocal functionals, and a hybrid too can misplace such a shell.", "HSE06 often makes so wide a gap too narrow, by a few tenths of an eV or, in the widest, by over 2 eV, so levels may lie further from one edge or both than is given, and one just inside the true gap may be missed."], "on DD-RSH-CAM": ["Our DFT code then relaxed the perfect cell and ten of the defect's structures in DD-RSH-CAM, on the same lattice. The perfect cell's atoms hardly moved. The valence-band top is the perfect cell's highest level, moved by DD-RSH-CAM's step from its k-point to the true top, and the gap of 4.1 eV is DD-RSH-CAM's by our DFT code. DD-RSH-CAM's share of exact exchange falls from 100% at short range to 18% at long range, which is the inverse of the crystal's electronic permittivity, and is half way between at 0.4 Å.", "At each structure's end our DFT code searched for a lower electronic state, with the net spin free. The atoms were held in that search, so it can miss a state that is lower only once they have moved. At a charge of −1 the state that counts is that search's, with two unpaired electrons, and lies 1.64 eV below the state with no net spin from which the search began, which is part of its gain on relaxing. At a charge of −3 it found a state 0.91 eV lower, with a net moment of 2.0 μB, which isn't counted, since a carrier is in a band or a wide orbital there, which gains too much by exchange with itself in so small a cell.", "At a charge of 0 the defect was also relaxed from the structure and spin that it has in HSE06, which gave no clearly lower state that it holds tightly. At a charge of −1 the defect was also relaxed from the structure and spin that it has in HSE06, which gave no clearly lower state that it holds tightly.", "With r²SCAN, VASP also relaxed the states that are stable or nearly so in a larger supercell, of 128 atoms whose images lie 15.2 Å apart, and corrected them likewise. That changed their energies by −0.03 eV at +2, −0.02 eV at +1, +0.02 eV at 0 and +0.09 eV at −1. DD-RSH-CAM wasn't run in that cell, and its energies at those charges are given the same changes. Any other charge takes the change of the nearest one that was repeated.", "As the Fermi level rises through the gap, the defect's charge goes from +2 to +1, then 0. (+2/+1) lies 2.11 eV above the valence-band top and 1.99 eV below the conduction-band bottom. (+1/0) isn't settled: at a charge of 0, a further electron may well be held like the one before it, but this method can't show by how much. It isn't known whether the defect can turn negative.", "Counting from the valence-band top, the study from r²SCAN's energies, in HSE06's gap of 3.4 eV, has (+2/+1) at 0.82 eV; (+1/0) at 2.82 eV; (0/−1) at 3.36 eV. That puts (+2/+1) 2.55 eV, (+1/0) 0.55 eV and (0/−1) 0.02 eV below HSE06's conduction-band bottom.", "At a charge of +2, with three unpaired electrons and 91% of the atoms' spin on one Co, it has 4 S at 2.33 Å. At a charge of +1, with two unpaired electrons and 96% of the atoms' spin on one Co, it has 4 Zn at 2.53 Å and 6 S at 2.64 to 2.67 Å.", "The defect's own relaxation in DD-RSH-CAM gained 0.03 eV at +2, 0.01 eV at +1, 0.23 eV at 0, 1.87 eV at −1, 0.26 eV at −2 and 0.14 eV at −3.", "At a charge of +1 the defect can capture a hole from the valence-band top, which frees 2.11 eV. The atoms then rearrange, by 18.2 amu^½ Å in mass-weighted distance, and give 0.71 eV to phonons, so the emission peaks at 1.39 eV. Of that relaxation, 0.18 eV is the correction for the cell's size, mostly for the ions' polarisation beyond it. The motion and its forces are only those within the cell. An atom moves by 1.5 Å or more, even to the nearest copy of the final structure. Any error in DD-RSH-CAM's gap passes into these energies. So this capture's relaxation probably includes a step from one well to another, which one pair of parabolas doesn't describe, and no phonon energy, Huang–Rhys factor, barrier or width is given. This isn't the light of a transition within Co's own d or f shells, which wasn't calculated. This hybrid's light, as it's calculated here, wasn't checked against measurement.", "Where Co has a partly filled d or f shell, its levels are less sure, since its starting structures and spins come from semilocal functionals, and a hybrid too can misplace such a shell.", "These further numbers aren't settled. By DD-RSH-CAM's own states, at +2, +1, 0, −1, −2 and −3, (+1/0) lies 0.46 eV inside the conduction band."]}, "run_times": ["HSE06 single point, with a search for lower states, in our DFT code, 2 runs (54 to 55 atoms): 205 to 887 s each on 8 vCPUs (AMD EPYC).", "HSE06 relaxation, with a search for lower states, in our DFT code, 11 runs (54 to 55 atoms): 66 to 1,322 s each on 8 vCPUs (AMD EPYC, Intel Xeon).", "HSE06 band edges of the host in our DFT code (2 atoms): 11 s on 16 vCPUs (Intel Xeon).", "DD-RSH-CAM single point, with a search for lower states, in our DFT code, 2 runs (54 to 55 atoms): 229 to 1,916 s each on 8 vCPUs (AMD EPYC).", "DD-RSH-CAM relaxation, with a search for lower states, in our DFT code, 11 runs (54 to 55 atoms): 110 to 7,375 s each on 8 vCPUs (AMD EPYC, Intel Xeon).", "DD-RSH-CAM band edges of the host in our DFT code (2 atoms): 15 s on 16 vCPUs (Intel Xeon).", "HSE06 single point of a reference in our DFT code (2 atoms): 239 s on 8 vCPUs (AMD EPYC).", "r²SCAN single point, with a search for lower states, in our DFT code, 5 runs (54 to 55 atoms): 70 to 143 s each on 8 vCPUs (AMD EPYC, Intel Xeon).", "r²SCAN single point of a reference in our DFT code (2 atoms): 28 s on 8 vCPUs (AMD EPYC).", "G₀W₀ of the host in our DFT code (2 atoms): 6 s on 16 vCPUs (AMD EPYC).", "G₀W₀ of a doped supercell in our DFT code (55 atoms): 153 s on 16 vCPUs (Intel Xeon)."]}